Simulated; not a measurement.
{"formula": "WB2", "space_group": "P6_3/mmc", "property": "Bader charges", "method": {"name": "r²SCAN, with Bader's analysis of the density", "program": "our DFT code", "known_error": "In our tests on over 100 crystals, our DFT code's and VASP's mean charges of an element differed by 0.01 e in the median, and by about 0.3 e at most, in perchlorates, where our DFT code's match a calculation with all the electrons."}, "notes": ["A Bader charge is not an oxidation state: in a salt it's usually smaller, and in an alloy it also counts how the atoms share the space.", "Our own script averages the atoms' charges, and gives any maximum of the density on a bond between two like atoms of a non-metal or metalloid to those atoms.", "Electrons between the atoms, as in an electride, count as an atom's unless the density has a maximum there.", "The values leave out spin–orbit coupling.", "The remaining notes are on the crystal's structure and ground state.", "A crystal with this formula and space group has been made, but this one began from another, predicted structure, and needn't have the same arrangement of atoms."], "values": {"mean_charges_e": {"W": 1.01, "B": -0.5}, "mean_basin_volumes_Å3": {"W": 12.9, "B": 7.8}}, "structure": {"cell": {"a": 2.924, "c": 7.721}, "sites": [["W", "2c", "1/3", "2/3", 0.25], ["B", "4f", "1/3", "2/3", 0.5406]], "relaxed_in": "r²SCAN", "starting_structure": "a calculated one from the Open Quantum Materials Database"}, "ground_state": {"method": "r²SCAN", "program": "our DFT code", "energy_above_hull_meV_per_atom": 0, "magnetic_order": "none"}, "run_times": {"this_property": ["Our DFT code, r²SCAN single point with Bader charges (6 atoms, 2,023 k-points): 12 s on 4 vCPUs (AMD EPYC)."]}}